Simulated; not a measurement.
{"material": "A free film of β (C2/m) Ga2O3 with (100) faces, 8 layers of cations thick, at its crystal's own lattice, bare", "series": ["A free film of β (C2/m) Ga2O3 with (100) faces, at its crystal's own lattice, bare. What changes is the thickness."], "method": "Plane-wave PAW DFT in VASP 6.6.1, with static nuclei and a 600 eV cutoff, on a neutral periodic film of Ga16O24 with 14 Å of vacuum and a dipole correction. It was cut from the crystal's r²SCAN+rVV10 structure (indexed on a cell of 12.246, 3.042 and 5.813 Å at 90.0°, 103.8° and 90.0°), with a face of 3.042 × 5.813 Å at 90.0°. Energies are on a 3×3 k-mesh that is shifted off Γ. Levels are on a 6×4 one with Γ, which can miss a band's edge, and so are HSE06's energies, as differences from r²SCAN+rVV10's. One-shot HSE06 is HSE06's energy and levels on r²SCAN+rVV10's orbitals, without self-consistency. There is no vibrational energy, substrate or electrode. The learned potential PET-MAD, with an electrostatic term of ours, relaxed 288 arrangements of a face on 2 cuts between the layers of cations, with the inside held, and then 10 whole films. It also relaxed 1 start made from the forms that like films take at another thickness or strain, in a smaller cell or in a like compound. With steps from PET-MAD, r²SCAN+rVV10 relaxed 1 structure. No larger cell was searched, and no other phase unless this film or a like one fell into it. Every atom was free, with no symmetry. The other functionals' values are single points on that structure and on its crystal's. By our own marks, a film keeps its phase if at most a twentieth of its middle layers' bonds break, as few are new, and as vectors they lie within 0.35 Å of the crystal's on average. A bond that moves by over 1.2 Å counts as broken.", "known_errors": ["r²SCAN+rVV10's bare surface energies, as means over Wulff shapes, against 17 measured on oxides, nearly all by calorimetry on powders: 28% off on average (our mark is 25%), and 7 are too large in size; the changes between them are 79% off (mark 50%), and 37 of 49 go the right way. This missed our marks. The measurements disagree too: monoclinic ZrO2 has 3.45 J/m² by its heat of solution (Radha et al., 2009), and 1.93 by that of adsorbing water (Drazin and Castro, 2015).", "r²SCAN+rVV10's shifts of the outer atoms, against 18 from diffraction on TiO2, Al2O3, MgO and ZnO: 64% off on average (our mark is 40%), and 12 are too large in size; 16 of 18 have the right sign. This missed our marks.", "The crystals' ionisation energies in HSE06, one-shot or self-consistent, against 9 from photoemission on oxides and GaN: 7% off on average (our mark is 10%), and 3 are too large in size; the changes between them are 71% off (mark 50%), and 24 of 27 go the right way. This missed our marks.", "A search with twice the effort, from another seed, found a lower form, by over 0.02 J/m², in 0 of 40 bare films that keep their phase. The largest gain was 0.00 J/m², or 0% of their mean surface energy.", "The records give the forms so found, but a film with no such start may have missed as much.", "In PBEsol, Quantum ESPRESSO's energies for each area differ from VASP's by 1.1% on average, in 82 of our bare films.", "On average over the 11 of our bare Ga2O3 films that had both, one-shot HSE06 differs from self-consistent HSE06 by 0.3% in the energy for each area, +0.09 eV (+1.2%) in the ionisation energy and +0.02 eV (+0.5%) in the gap."], "thickness_at_the_crystal's_density_nm": 2.38, "r²SCAN+rVV10_phase": "Of the 48 bonds that its middle has as cut, it has broken 0, and it has made 0 new. As vectors they lie 0.02 Å from the crystal's. The coordination there is 4.9. So it keeps its phase.", "energies": {"about": "The film's energy over that of its crystal, for the area of its two faces, so it's their mean.", "surface_energy_J_per_m2": {"r²SCAN+rVV10": 0.888, "r²SCAN": 0.674, "PBEsol": 0.591, "LDA": 0.772, "one-shot HSE06": 0.539, "spread_as_percent_of_the_main_value": 39}, "the_compound's_usual_phase": "β (C2/m)", "the_film's_energy_over_that_phase's_crystal_meV_per_cation": {"r²SCAN+rVV10": 122.6, "r²SCAN": 93.0, "PBEsol": 81.5, "LDA": 106.4, "one-shot HSE06": 74.3}}, "r²SCAN+rVV10_stress": {"about": "The film's stress beyond its crystal's, as the mean of its two faces. It's positive where a face would shrink, and x is along the cell's first axis.", "surface_stress_N_per_m": {"xx": 3.3, "yy": 1.49, "xy": 0.0}}, "levels_eV": {"the_top's_vacuum_over_the_bottom's": {"r²SCAN+rVV10": 0.0, "r²SCAN": 0.0, "PBEsol": 0.0, "LDA": 0.0}, "about_the_edges": "Against the vacuum beside each face. The film's own edges are its last filled and first empty levels, wherever in the film they lie. The crystal's edges are those of the bulk, placed by the mean potential at the middle layers' cations, so they leave out surface states and confinement.", "the_film's_own_edges": {"r²SCAN+rVV10": {"top": {"ionisation_energy": 7.35, "electron_affinity": 4.43}, "bottom": {"ionisation_energy": 7.34, "electron_affinity": 4.43}, "gap": 2.91}, "one-shot HSE06": {"top": {"ionisation_energy": 8.18, "electron_affinity": 4.11}, "bottom": {"ionisation_energy": 8.18, "electron_affinity": 4.11}, "gap": 4.07}}, "the_crystal's_edges": {"r²SCAN+rVV10": {"top": {"ionisation_energy": 7.33, "electron_affinity": 4.39}, "bottom": {"ionisation_energy": 7.33, "electron_affinity": 4.39}, "gap": 2.94}, "one-shot HSE06": {"top": {"ionisation_energy": 8.17, "electron_affinity": 4.06}, "bottom": {"ionisation_energy": 8.17, "electron_affinity": 4.06}, "gap": 4.12}}}, "r²SCAN+rVV10_structure": {"about": "Coordinations are Hoppe's effective ones, with their weighted bond lengths. An anion's charge is Bader's, with its hydrogens'. A face's anions are those down to 1.2 Å under its outer layer of cations.", "space_group_within_0.05_A": "P2_1/m", "its_cut_leaves_two_like_faces": true, "the_crystal": {"coordination": 4.9, "bond_A": 1.931, "bader_charge_e": 1.95, "anions": ["4 O on 3 cations at 1.89 Å, -1.30 e", "2 O on 4 cations at 2.01 Å, -1.31 e"]}, "layers_of_cations_from_the_top": {"coordination": [4.5, 4.9, 4.9, 4.9, 4.9, 4.9, 4.9, 4.5], "bond_A": [1.92, 1.928, 1.931, 1.93, 1.93, 1.931, 1.928, 1.92], "bader_charge_e": [1.92, 1.96, 1.95, 1.96, 1.96, 1.95, 1.96, 1.92]}, "spacings_between_them_A": [2.967, 2.945, 2.969, 2.96, 2.969, 2.944, 2.967], "their_changes_from_the_crystal's_percent": [-0.1, -1.0, -0.1, -0.5, -0.1, -1.1, -0.1], "each_face's_anions_and_any_foreign_ones_inside": {"top": ["2 O on 3 cations at 1.95 Å, -1.27 e"], "bottom": ["2 O on 3 cations at 1.95 Å, -1.27 e"]}, "cell_A": [[3.042, 0.0, 0.0], [0.0, 5.813, 0.0], [0.0, 0.0, 35.9]], "fractional_positions": {"O": "0.9957 0.4554 0.8046; 0.9956 0.0236 0.8041; 0.4957 0.7366 0.7504; 0.4956 0.2431 0.7443; 0.9957 0.9590 0.6922; 0.9956 0.5161 0.6906; 0.4958 0.7155 0.6396; 0.4960 0.2683 0.6378; 0.9961 0.9856 0.5840; 0.9960 0.4984 0.5811; 0.4960 0.2158 0.5276; 0.4958 0.7679 0.5255; 0.9957 0.9689 0.4745; 0.9958 0.5210 0.4724; 0.4958 0.2380 0.4189; 0.4959 0.7506 0.4160; 0.9961 0.4677 0.3621; 0.9960 0.0204 0.3604; 0.4961 0.2197 0.3094; 0.4963 0.7768 0.3078; 0.9964 0.4932 0.2557; 0.9962 0.9997 0.2496; 0.4964 0.7134 0.1958; 0.4963 0.2816 0.1954", "Ga": "0.4959 0.2401 0.7971; 0.9957 0.7388 0.7800; 0.9956 0.2371 0.7158; 0.4958 0.7521 0.6960; 0.9962 0.4788 0.6348; 0.4962 0.9916 0.6130; 0.4961 0.4925 0.5522; 0.9962 0.0074 0.5302; 0.4959 0.7296 0.4698; 0.9958 0.2444 0.4478; 0.9959 0.7444 0.3870; 0.4964 0.2572 0.3652; 0.9964 0.9835 0.3039; 0.4965 0.4986 0.2842; 0.4963 0.9982 0.2199; 0.9966 0.4972 0.2029"}}, "run_times": ["a crystal's r²SCAN+rVV10 relaxation in VASP, with steps from PET-MAD (10 atoms): 616 s on 16 vCPUs (AMD EPYC).", "a search of the faces with the learned potential PET-MAD, 2 runs (40 atoms): 116 to 150 s each on 16 vCPUs (AMD EPYC, Intel Xeon).", "a film's r²SCAN+rVV10 relaxation in VASP, with steps from PET-MAD (40 atoms): 1,411 s on 16 vCPUs (AMD EPYC).", "relaxations with the learned potential PET-MAD (40 atoms): 33 s on 8 vCPUs (AMD EPYC).", "a film's single points in VASP, in r²SCAN+rVV10, r²SCAN, PBEsol and the LDA, with Bader's charges by critic2 (40 atoms): 954 s on 16 vCPUs (Intel Xeon).", "a film's one-shot HSE06 single point in VASP, after one in r²SCAN+rVV10 (40 atoms): 1,736 s on 32 vCPUs (AMD EPYC).", "a crystal's single points in VASP, in r²SCAN+rVV10, r²SCAN, PBEsol and the LDA, with Bader's charges by critic2 (10 atoms): 304 s on 8 vCPUs (AMD EPYC).", "a crystal's one-shot HSE06 single point in VASP, after one in r²SCAN+rVV10, 2 runs (10 atoms): 387 to 464 s each on 16 vCPUs (AMD EPYC).", "a crystal's single points in VASP, in r²SCAN+rVV10, r²SCAN, PBEsol and the LDA, with Bader's charges by critic2 (10 atoms): 281 s on 16 vCPUs (Intel Xeon)."]}